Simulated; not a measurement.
{"formula": "WN", "space_group": "P-6m2", "property": "a calculation that gave no result", "of": {"calculation": "a search for hops corrected by DFT", "settings": {"ion": "N", "by": "vacancy", "directions": 3}}, "method": {"name": "a search for hops corrected by DFT, for the crystal as relaxed in r²SCAN", "program": "UPET 0.3.1, and the DFT code"}, "notes": ["The remaining notes are on the crystal's structure and ground state.", "A real form can lie above another if it is made at high pressure or temperature. DFT can also misrank two forms, as r²SCAN puts rutile above anatase, and hcp Co above bcc."], "structure": {"cell": {"a": 2.852, "c": 2.891}, "sites": [["W", "1a", 0, 0, 0], ["N", "1d", "1/3", "2/3", 0.5]], "relaxed_in": "r²SCAN", "starting_structure": "a calculated one from the Materials Project"}, "ground_state": {"method": "r²SCAN", "program": "dft", "energy_above_hull_meV_per_atom": 326, "magnetic_order": "none"}, "notes_on_the_results": {"notes": ["No barrier is given for N by vacancies in all three directions, since DFT didn't settle the saddle in 10 steps from the learned potential's structure. The search ran in the learned potential PET-MAD, in a supercell of 54 atoms that repeats every 8.6 Å, with the crystal's lattice held. The vacancy is neutral, since the crystal is a metal. Energies are counted from the vacancy's lowest form, and the potential's values, in the same supercell, are in brackets. Those come from structures that the potential relaxed and DFT didn't. The hops calculated in r²SCAN are one of 2.85 Å along a, with its saddle at 1.51 eV (1.87); one of 2.89 Å along c, at 2.18 eV (2.48); one of 4.06 Å along ⟨101⟩, at 3.66 eV (3.09). DFT's steps broke off before they had settled the saddle at 3.66 eV, so that energy is only the last step's, and is no result. The potential's own energies, on structures that it relaxed and DFT didn't, give 2.48 eV in this supercell. Taken as they stand, DFT's give a path in all three directions at 2.18 eV. That figure comes from a run that broke down, so it is no result. The potential's own figures are also in doubt, since the top of a hop that may decide the barrier changes from 1.87 to 1.29 eV between supercells of 54 and 324 atoms. So large a fall of the potential's barrier probably isn't an effect of the cell's size. In 16 of 18 such falls that we tested, the saddle had slid off as it was relaxed again in the larger cell. Within one search, any second potential only recalculates the energies, with no atom moved, and its figures aren't given here.", "The remaining notes are on the crystal's structure and ground state.", "The crystal lies 326 meV per atom above another structure of this formula, one from OQMD in space group Pm-3m."]}, "run_times": {"this_calculation": ["The learned potential PET-MAD, relaxations and nudged elastic bands for a vacancy's hops (53 atoms, at least 3 paths, minima and saddles relaxed again with 323 atoms): 4.6 min on 16 vCPUs (AMD EPYC).", "The learned potential PET-MAD, finite-difference Hessian to precondition DFT's steps, 4 runs (53 atoms): 37 to 54 s each on 4 vCPUs (AMD EPYC), summing to 3.1 min.", "r²SCAN single point, 21 runs (53 atoms, 5×5×5 k-mesh): 22 s to 3.5 min each on 16 vCPUs, summing to 35 min.", "Together these used 11 vCPU-hours."]}}